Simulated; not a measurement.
{"title": "BH₂* → BH* + H*, at the two atoms of one dimer (Si–BH₂ and Si–H) on Si(001)-2×1", "sort": "decomposition of an adsorbed fragment", "process": "epitaxy on Si from the vapour, or its doping, pretreatment or contamination", "equation": "BH₂* → BH* + H*", "surface": "Si(001)-2×1: rows of dimers, eight to a cell. It is clean but for the reacting site. The site is the two atoms of one dimer (Si and Si), of which the first bears BH₂ and the second H. In the equation, * marks a group on the surface.", "series": [{"series": "decomposition of an adsorbed fragment, as the reaction changes (crystal: Si; face: (001)-2×1; cover of the other sites: none; site: the two atoms of one dimer; other atom's group: H)", "what_changes": "the reaction", "here": "BH₂* → BH* + H*, at the two atoms of one dimer (Si–BH₂ and Si–H)"}, {"series": "decomposition of an adsorbed fragment, as the crystal changes (reaction: BH₂* → BH* + H*; face: (001)-2×1; cover of the other sites: none; site: the two atoms of one dimer; other atom's group: H)", "what_changes": "the crystal", "here": "Si, at the two atoms of one dimer (Si–BH₂ and Si–H)"}, {"series": "decomposition of an adsorbed fragment, as the crystal changes (reaction: BH₂* → BH* + H*; face: (001)-2×1; cover of the other sites: none; other atom's group: H; strain: that of growth on Si; at the two atoms of one dimer (Si–BH₂ and Si–H))", "what_changes": "the crystal", "here": "Si"}, {"series": "decomposition of an adsorbed fragment, as the face changes (reaction: BH₂* → BH* + H*; crystal: Si; cover of the other sites: none; other atom's group: H)", "what_changes": "the face", "here": "(001)-2×1, at the two atoms of one dimer (Si–BH₂ and Si–H)"}, {"series": "decomposition of an adsorbed fragment, as the site changes (reaction: BH₂* → BH* + H*; crystal: Si; face: (001)-2×1; cover of the other sites: none; other atom's group: H)", "what_changes": "the site", "here": "at the two atoms of one dimer (Si–BH₂ and Si–H)"}, {"series": "decomposition of an adsorbed fragment, as the site's atoms change (reaction: BH₂* → BH* + H*; crystal: Si; face: (001)-2×1; cover of the other sites: none; site: the two atoms of one dimer; other atom's group: H)", "what_changes": "the site's atoms", "here": "at the two atoms of one dimer (Si–BH₂ and Si–H)"}, {"series": "decomposition of an adsorbed fragment, as the strain changes (reaction: BH₂* → BH* + H*; crystal: Si; face: (001)-2×1; cover of the other sites: none; other atom's group: H; at the two atoms of one dimer (Si–BH₂ and Si–H))", "what_changes": "the strain", "here": "none"}, {"series": "decomposition of an adsorbed fragment, as the top layers change (reaction: BH₂* → BH* + H*; crystal: Si; face: (001)-2×1; cover of the other sites: none; site: the two atoms of one dimer; other atom's group: H)", "what_changes": "the top layers", "here": "the crystal's own, at the two atoms of one dimer (Si–BH₂ and Si–H)"}, {"series": "decomposition of an adsorbed fragment, as a guest atom changes (reaction: BH₂* → BH* + H*; crystal: Si; face: (001)-2×1; cover of the other sites: none; other atom's group: H; at the two atoms of one dimer (Si–BH₂ and Si–H))", "what_changes": "a guest atom", "here": "none"}], "method": {"slab": "The slab has 7 atomic layers, and was built at the bulk's r²SCAN+rVV10 lattice constants. Its lowest two layers are held, as is the underside's ending of H. The top's reconstruction and cover were chosen, and weren't tested against others. For this record DFT relaxed all but the 64 held atoms of the slab's 148 (BSi₁₁₂H₃₅), in a periodic cell of 15.37 by 15.37 Å at 90° (2.36 nm²) that is 22.5 Å high.", "dft": "Plane-wave PAW DFT in our DFT code, with a cutoff of 510 eV (around which the plane waves fade out), the single k-point (0.25, 0.25), Gaussian smearing of 0.02 eV and a dipole correction. Structures were converged on r²SCAN+rVV10's own forces, to 0.03 eV/Å unless a doubt says otherwise, by our optimiser, in which a learned potential only chooses the next point. Each energy is then a single point with a search for lower electronic states, magnetic ones included. The values in HSE06-D3(BJ), rev-vdW-DF2 and RPBE are such single points on r²SCAN+rVV10's structures, and not those methods' own minima or saddles. RPBE has no dispersion term, so can put a state that dispersion binds, as it does a large adsorbed molecule, far too high.", "search": "Paths were searched with the potential PET-MAD (PET-MAD-S 1.6, learned from r²SCAN without spin), with D3(BJ) added. From 13 choices of reacting atoms it relaxed 106 poses with the bonds half made, tried to climb from 16 of them to saddles, and drove the bonds from 10 other starts, and found 5 paths, repeats included. The choices were of these sorts: the group's H moves to a surface Si atom that is two bonds from its site, and its B atom bonds to a surface Si atom that is bonded to its site; the group's H moves to a surface Si atom that is two bonds from its site, and its B atom bonds to a surface Si atom that is two bonds from its site; the group's H moves to a surface Si atom that is two bonds from its site, and its B atom bonds to a surface Si atom that is three or more bonds from its site; the group's H moves to a surface Si atom that is three or more bonds from its site, and its B atom bonds to a surface Si atom that is bonded to its site; the group's H moves to a surface Si atom that is three or more bonds from its site, and its B atom bonds to a surface Si atom that is two bonds from its site; the group's H moves to a surface Si atom that is three or more bonds from its site, and its B atom bonds to a surface Si atom that is three or more bonds from its site. One of the lowest paths was then tried in DFT. Each saddle has a negative curvature in DFT, and was followed down on both sides. A lower path, or another reaction altogether, may exist.", "zero_point_terms": "They are harmonic, from the vibrations of 12 atoms at and around the reacting bonds, with all the others held. Each is for r²SCAN+rVV10's own states, and needn't suit a method whose value is between others.", "warnings": "The optimiser's points go through the program's interface for dynamics, which can warn of a trajectory's energy whenever the search jumps to an unrelated structure. A real change of electronic state at a given structure shows against its single point, and is then listed as a doubt."}, "known_errors": ["This sort of step missed our check against measurements. Against a barrier that we estimated from the measured lifetime of SiH₃ on Si(001) and an assumed prefactor, with zero-point terms added and the lowest of our mechanisms, r²SCAN+rVV10 was 0.34 eV too low (36% of its size). On the same structures the error was 0.34 eV (37%) in HSE06-D3(BJ), 0.53 eV (56%) in rev-vdW-DF2, 0.40 eV (43%) in RPBE.", "In 94 random steps of this kind, a second search with two to four times the tries found a path more than 0.1 eV lower, or one with no barrier, in 6, where barriers averaged 1.0 eV. Six slower ones hadn't ended, and neither search can find a mechanism that wasn't among its routes.", "On our structures, mostly of non-metals, VASP's single points repeated 133 of r²SCAN+rVV10's barriers to 0.008 eV on average (1% of their mean size), and 159 reaction energies to 0.012 eV (1%). A finer k-mesh moved such values by under 0.01 eV on average (under 1%), and by 0.17 eV at most.", "Energies are electronic ones, extrapolated to no smearing, with no zero-point, thermal or entropy terms and no spin–orbit coupling. They hold for this slab and coverage, and the slab's size wasn't varied for this case."], "doubts": ["Some of these results are doubtful; see the notes after them."], "reacting_bonds": {"site_and_mechanism": "the group's H moves to a surface Si atom that is three or more bonds from its site, and its B atom bonds to a surface Si atom that is two bonds from its site", "bonds_to_form": ["H147–Si10", "B146–Si15"], "bonds_to_break": ["B146–H147"]}, "outcome": "One saddle was found on the path.", "values": [{"quantity": "barrier"}, {"quantity": "reverse barrier"}, {"quantity": "reaction energy", "definition": "The energy of the path's end less that of the surface before the step. It's negative where the step releases energy. The product is the minimum in which this path ends, and may not be the lowest.", "eV": {"r²SCAN+rVV10": -0.6, "HSE06-D3(BJ)": -0.44, "rev-vdW-DF2": -0.25, "RPBE": -0.26}, "agreement": "The slab's 3 methods with dispersion agree on the sign, and span 0.35 eV, or 58% of r²SCAN+rVV10's value. RPBE, without dispersion, has the same sign as r²SCAN+rVV10.", "zero_point_term_to_add_eV": {"r²SCAN+rVV10": 0.01}}, {"quantity": "reaction energy to the lowest product found", "definition": "The same equation's energy, to the lowest product of a separate search over sites and conformers, which was built by rule and relaxed by DFT. No path to that product was calculated. This case's series take this value. Its route or site, before it relaxed: the group's B atom bridges to a Si atom of the next dimer along the row, and what it loses takes that dimer's other atom. In it Si15 is bonded to B146, Si16, Si27 and Si31; Si16 is bonded to H147, Si28, Si32 and Si15; B146 is bonded to H148, Si11, Si15 and Si27; H147 is bonded to Si16.", "eV": {"r²SCAN+rVV10": -0.77, "HSE06-D3(BJ)": -0.69, "rev-vdW-DF2": -0.63, "RPBE": -0.64}, "agreement": "The slab's 3 methods with dispersion agree on the sign, and span 0.14 eV, or 18% of r²SCAN+rVV10's value. RPBE, without dispersion, has the same sign as r²SCAN+rVV10."}], "notes": ["HSE06-D3(BJ)'s values are less sure, since the program warned of the surface before the step, the saddle and the path's end (dispersion reference change)."], "states": {"about": "All of these are r²SCAN+rVV10's, unless a key names another method. An atom's number is its place in the cell, and a bonded neighbour is any atom within about 1.3 times the sum of the covalent radii, which at a saddle can be a mere contact. Energies count from the surface before the step, with any arriving gas far away. An imaginary wavenumber is from DFT's curvature along a direction that the optimiser's model gave, so its size is a lower limit. Stiff vibrations are the harmonic ones above 1300 cm⁻¹, of the atoms around the reacting bonds alone. Bader's charges are left out where their basins were doubtful, and on a slab with covalent bonds between like atoms, where their signs can mislead. Löwdin's are on another scale, and are too positive by the electrons that their orbitals miss, as their mean shows. Atoms' moments are Hirshfeld's. A slab's gap and edges are those of the whole thin slab at its k-points, surface states and underside included, so they aren't the material's own. Those points omit Γ, so they can overstate even the slab's gap, and serve only to compare states. The dipole is the whole cell's, and is positive where its positive end is on top.", "in_order": [{"state": "the surface before the step", "is": "a minimum", "energy_eV": 0.0, "lengths_Å": {"H147–Si10": 4.33, "B146–Si15": 2.35, "B146–H147": 1.2}, "stiff_vibrations_per_cm": [2341, 2594], "bonded_neighbours_Å": {"Si10": "Si22 2.33, Si26 2.33, Si9 2.34", "Si15": "B146 2.35, Si27 2.36, Si16 2.37, Si31 2.39", "B146": "H147 1.20, H148 1.23, Si11 2.01, Si27 2.13, Si15 2.35", "H147": "B146 1.20"}, "loewdin_charges_e": {"Si10": 0.24, "Si15": 0.36, "B146": -0.55, "H147": 0.09, "mean of all atoms": 0.04}, "gap_eV": {"r²SCAN+rVV10": 0.61, "HSE06-D3(BJ)": 0.99}, "band_edges_from_the_vacuum_eV": {"r²SCAN+rVV10": {"highest_filled": -5.31, "lowest_empty": -4.7}, "HSE06-D3(BJ)": {"highest_filled": -5.48, "lowest_empty": -4.49}}, "dipole_e_Å": -0.31}, {"state": "the path's start", "is": "a minimum", "energy_eV": 0.12, "lengths_Å": {"H147–Si10": 4.01, "B146–Si15": 2.35, "B146–H147": 1.2}}, {"state": "the saddle", "is": "a saddle", "energy_eV": 1.74, "lengths_Å": {"H147–Si10": 1.68, "B146–Si15": 3.66, "B146–H147": 1.86}, "angles_deg": {"B146–H147–Si10": 151, "H147–B146–Si15": 137}, "imaginary_wavenumber_per_cm": 1101, "stiff_vibrations_per_cm": [2638], "bonded_neighbours_Å": {"Si10": "H147 1.68, Si26 2.32, Si22 2.34, Si9 2.55", "Si15": "Si31 2.32, Si16 2.33, Si27 2.34", "B146": "H148 1.19, Si11 1.92, Si27 2.25", "H147": "Si10 1.68"}, "loewdin_charges_e": {"Si10": 0.14, "Si15": 0.24, "B146": -0.38, "H147": -0.02, "mean of all atoms": 0.04}, "moments_muB": {"cell": -2.0, "Si9": -0.6, "B146": -0.3, "Si10": -0.26}, "gap_eV": {"r²SCAN+rVV10": 0.49, "HSE06-D3(BJ)": 0.75}, "dipole_e_Å": -0.25}, {"state": "the path's end", "is": "a minimum", "energy_eV": -0.6, "lengths_Å": {"H147–Si10": 1.49, "B146–Si15": 2.0, "B146–H147": 4.42}, "stiff_vibrations_per_cm": [2164, 2558], "bonded_neighbours_Å": {"Si10": "H147 1.49, Si22 2.36, Si26 2.36, Si9 2.40", "Si15": "B146 2.00, Si16 2.37, Si31 2.42, Si27 2.43", "B146": "H148 1.20, Si11 2.00, Si15 2.00, Si27 2.13", "H147": "Si10 1.49"}, "loewdin_charges_e": {"Si10": 0.17, "Si15": 0.24, "B146": -0.56, "H147": -0.04, "mean of all atoms": 0.04}, "moments_muB": {"cell": 0.0, "Si9": -0.58, "Si16": 0.57}, "gap_eV": {"r²SCAN+rVV10": 0.71, "HSE06-D3(BJ)": 1.05}, "dipole_e_Å": -0.22}]}, "structures": {"about": "Positions in Å of the reacting groups and the atoms that hold them, with the vacuum along +z. The slab is periodic in its plane, so two bonded atoms may be printed a cell apart. The minima and saddles are r²SCAN+rVV10's.", "the path's start": "Si9 0.85 7.69 14.88; Si10 3.15 7.69 14.81; Si11 8.54 7.80 15.00; Si15 8.69 11.42 14.70; Si16 10.99 11.49 15.29; Si22 3.73 5.66 13.80; Si26 3.75 9.72 13.81; Si27 7.80 9.59 13.50; Si31 7.79 13.47 13.88; B146 7.69 9.51 15.62; H147 6.51 9.62 15.83; H148 8.46 10.17 16.32", "the saddle": "Si9 1.08 7.72 15.04; Si10 3.63 7.76 14.87; Si11 8.36 7.55 15.05; Si15 8.68 11.56 14.52; Si16 10.89 11.51 15.26; Si22 3.80 5.71 13.75; Si26 3.74 9.74 13.67; Si27 7.63 9.59 13.80; Si31 7.78 13.58 13.81; B146 6.86 8.59 15.65; H147 5.11 7.97 15.65; H148 6.66 9.45 16.45", "the path's end": "Si9 0.82 7.69 14.95; Si10 3.22 7.69 14.97; Si11 8.50 7.91 15.05; Si15 8.44 11.35 15.04; Si16 10.80 11.48 14.90; Si22 3.73 5.71 13.80; Si26 3.76 9.67 13.79; Si27 7.79 9.61 13.47; Si31 7.78 13.39 13.92; B146 7.62 9.61 15.59; H147 3.72 7.70 16.38; H148 6.43 9.60 15.78"}, "notes_on_the_results": {"doubts": ["As relaxed, the surface differs from the surface as it was built and described: it has gained 1 Si–B bond.", "In at least one state a bare dimer is flat, with opposed spins, where the clean face's are buckled. ", "The program warned of the lowest product in HSE06-D3(BJ) (dispersion reference change).", "The total spin changes between the path's start and the saddle. The crossing between the spin states wasn't calculated, and may lie higher or slow the step.", "The total spin changes between the saddle and the path's end. The crossing between the spin states wasn't calculated, and may lie higher or slow the step.", "The single point of the saddle has a force of 0.08 eV/Å, where the run that made its structure had 0.01.", "The program warned of the electronic state or energy of the saddle (uncompensated moments)."]}, "run_times": ["relaxations with the learned potential PET-MAD and D3(BJ) (148 atoms): 138 s on 8 vCPUs (AMD EPYC).", "r²SCAN+rVV10 relaxation in our DFT code, with the learned potential PET-MAD choosing the steps, 9 runs (148 atoms): 64 to 253 s each on 16 vCPUs (AMD EPYC, Intel Xeon).", "r²SCAN+rVV10 single point in our DFT code, with a search for lower electronic states, 17 runs (148 atoms): 116 to 1,073 s each on 16 vCPUs (AMD EPYC, Intel Xeon).", "search for the step's paths with the learned potential PET-MAD and D3(BJ) (148 atoms): 3,683 s on 16 vCPUs (AMD EPYC).", "r²SCAN+rVV10 search for saddles and their ends in our DFT code, with the learned potential PET-MAD choosing the steps, 2 runs (148 atoms): 1,335 to 1,406 s each on 16 vCPUs (AMD EPYC).", "rev-vdW-DF2 single point in our DFT code, with a search for lower electronic states, 2 runs (148 atoms): 97 to 155 s each on 16 vCPUs (Intel Xeon).", "RPBE single point in our DFT code, with a search for lower electronic states, 2 runs (148 atoms): 47 to 56 s each on 16 vCPUs (AMD EPYC).", "HSE06-D3(BJ) single point in our DFT code, with a search for lower electronic states (148 atoms): 22 s on one H200.", "rev-vdW-DF2 single points on 2 structures in our DFT code, with a search for lower electronic states (148 atoms): 294 s on 16 vCPUs (AMD EPYC).", "RPBE single points on 2 structures in our DFT code, with a search for lower electronic states (148 atoms): 294 s on 16 vCPUs (AMD EPYC).", "HSE06-D3(BJ) single points on 2 structures in our DFT code, with a search for lower electronic states (148 atoms): 58 s on one H200.", "r²SCAN+rVV10 force constants by finite differences in our DFT code, 3 runs (148 atoms): 2,075 to 4,477 s each on 16 vCPUs (AMD EPYC, Intel Xeon).", "search for the lowest product with the learned potential PET-MAD and D3(BJ) (148 atoms): 819 s on 16 vCPUs (AMD EPYC).", "HSE06-D3(BJ) single point in our DFT code, with a search for lower electronic states (148 atoms): 532 s on 16 vCPUs (AMD EPYC)."]}